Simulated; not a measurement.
{"title": "C₂H₄(g) → C₂H₄*, at a bare C atom on otherwise H-covered diamond(001)-2×1", "sort": "addition to dangling bonds", "process": "epitaxy on diamond from the vapour, or its doping, pretreatment or contamination", "equation": "C₂H₄(g) → C₂H₄*", "surface": "H-covered diamond(001)-2×1: rows of dimers, eight to a cell. Each dangling bond bears H, except at the reacting site. The site is the two atoms of one dimer (C and C), of which the first bears nothing and the second H. The step takes place at the first of those two atoms. What it costs to uncover a site isn't counted. In the equation, * marks a group on the surface.", "molecules": ["ethylene"], "series": [{"series": "addition to dangling bonds, as the reaction changes (crystal: diamond; face: (001)-2×1; cover of the other sites: H; other atom's group: H; at a bare C atom)", "what_changes": "the reaction", "here": "C₂H₄(g) → C₂H₄*"}, {"series": "addition to dangling bonds, as the crystal changes (reaction: C₂H₄(g) → C₂H₄*; face: (001)-2×1; cover of the other sites: H; other atom's group: H)", "what_changes": "the crystal", "here": "diamond, at a bare C atom"}, {"series": "addition to dangling bonds, as the face changes (reaction: C₂H₄(g) → C₂H₄*; crystal: diamond; cover of the other sites: H; other atom's group: H; at a bare C atom)", "what_changes": "the face", "here": "(001)-2×1"}], "method": {"slab": "The slab has 7 atomic layers, and was built at the bulk's r²SCAN+rVV10 lattice constants. Its lowest two layers are held, as is the underside's ending of H on dimers. The top's reconstruction and cover were chosen, and weren't tested against others. For this record DFT relaxed all but the 48 held atoms of the slab's 143 (C₁₁₂H₃₁), in a periodic cell of 10.06 by 10.06 Å at 90° (1.01 nm²) that is 22.5 Å high.", "dft": "Plane-wave PAW DFT in our DFT code, with a cutoff of 510 eV (around which the plane waves fade out), a 2×2 mesh of k-points shifted from Γ by 0.5 and 0.5 of a step, Gaussian smearing of 0.02 eV and a dipole correction. Each gas is one molecule in a box, at the same cutoff. Structures were converged on r²SCAN+rVV10's own forces, to 0.03 eV/Å unless a doubt says otherwise, by our optimiser, in which a learned potential only chooses the next point. Each energy is then a single point with a search for lower electronic states, magnetic ones included. The values in HSE06-D3(BJ), rev-vdW-DF2, RPBE and ωB97M-V are such single points on r²SCAN+rVV10's structures, and not those methods' own minima or saddles. RPBE has no dispersion term, so can put a state that dispersion binds, as it does a large adsorbed molecule, far too high.", "search": "Paths were searched with the potential PET-MAD (PET-MAD-S 1.6, learned from r²SCAN without spin), with D3(BJ) added. From 1 choice of reacting atoms it relaxed 80 poses with the bonds half made, tried to climb from 9 of them to saddles, and drove the bonds from 10 other starts, and found 10 paths, repeats included. One of the lowest paths was then tried in DFT. Each saddle has a negative curvature in DFT, and was followed down on both sides. A lower path, or another reaction altogether, may exist. Any barrier between the gas and the path's start wasn't searched for in DFT.", "clusters": "A value “on a cluster” is the slab's in ωB97M-V, plus the named method's less ωB97M-V's on C6H13, which is cut from each structure around the reacting atoms, with H on its 8 cut bonds. A gas is its own cluster. Those runs are our DFT code's, all-electron and scalar-relativistic, with the functionals in x2c-TZVPPall with added diffuse functions, and with no counterpoise correction. CCSD(T) is on restricted Hartree–Fock orbitals, with a frozen core and frozen natural orbitals, in x2c-TZVPPall, and MP2 adds the step to x2c-QZVPPall with diffuse functions, without extrapolating. Whatever the cluster leaves out, such as most of a molecule's binding by dispersion, stays the hybrid's. As a test of the cut, the change from r²SCAN+rVV10 to ωB97M-V in the reaction energy differs by 0.06 eV between cluster and slab, or 5% of that value.", "zero_point_terms": "They are harmonic, from the vibrations of 11 atoms at and around the reacting bonds, with all the others held. Each is for r²SCAN+rVV10's own states, and needn't suit a method whose value is between others.", "warnings": "The optimiser's points go through the program's interface for dynamics, which can warn of a trajectory's energy whenever the search jumps to an unrelated structure. A real change of electronic state at a given structure shows against its single point, and is then listed as a doubt."}, "known_errors": ["This sort of step missed our check against measurements. Against the measured activation energy of acetylene's sticking on Si(001), with zero-point terms added and the lowest of our mechanisms, r²SCAN+rVV10 was 0.50 eV too low (311% of its size). On the same structures the error was 0.48 eV (302%) in HSE06-D3(BJ), 0.41 eV (255%) in rev-vdW-DF2, 0.01 eV (6%) in RPBE. An apparent activation energy of sticking is only a rough measure of the saddle's energy from the gas.", "In 94 random steps of this kind, a second search with two to four times the tries found a path more than 0.1 eV lower, or one with no barrier, in 6, where barriers averaged 1.0 eV. Six slower ones hadn't ended, and neither search can find a mechanism that wasn't among its routes.", "On our structures, mostly of non-metals, VASP's single points repeated 133 of r²SCAN+rVV10's barriers to 0.008 eV on average (1% of their mean size), and 159 reaction energies to 0.012 eV (1%). A finer k-mesh moved such values by under 0.01 eV on average (under 1%), and by 0.17 eV at most.", "Energies are electronic ones, extrapolated to no smearing, with no zero-point, thermal or entropy terms and no spin–orbit coupling. They hold for this slab and coverage, and the slab's size wasn't varied for this case."], "reacting_bonds": {"site_and_mechanism": "one C atom bonds to the bare site", "bonds_to_form": ["C144–C6"]}, "outcome": "One saddle was found on the path.", "values": [{"quantity": "barrier", "definition": "The energy of the saddle less that of the path's start.", "eV": {"r²SCAN+rVV10": 0.1, "CCSD(T) on a cluster": 0.19, "HSE06-D3(BJ)": 0.14, "rev-vdW-DF2": 0.08, "RPBE": 0.35, "ωB97M-V": 0.19}, "agreement": "The slab's 4 methods with dispersion span 0.11 eV.", "zero_point_term_to_add_eV": {"r²SCAN+rVV10": 0.0}}, {"quantity": "saddle's energy from the gas", "definition": "The energy of the saddle less that of the reactants apart. It's negative where the saddle lies below the gas's level.", "eV": {"r²SCAN+rVV10": -0.09, "CCSD(T) on a cluster": -0.02, "HSE06-D3(BJ)": -0.05, "rev-vdW-DF2": -0.09, "RPBE": 0.5, "ωB97M-V": -0.02}, "agreement": "The slab's 4 methods with dispersion agree on the sign, and span 0.07 eV. RPBE, without dispersion, has the opposite sign to r²SCAN+rVV10.", "zero_point_term_to_add_eV": {"r²SCAN+rVV10": 0.03}}, {"quantity": "reverse barrier", "definition": "The energy of the saddle less that of the path's end.", "eV": {"r²SCAN+rVV10": 1.06, "CCSD(T) on a cluster": 1.15, "HSE06-D3(BJ)": 1.14, "rev-vdW-DF2": 0.93, "RPBE": 0.75, "ωB97M-V": 1.17}, "agreement": "The slab's 4 methods with dispersion span 0.24 eV, or 23% of r²SCAN+rVV10's value.", "zero_point_term_to_add_eV": {"r²SCAN+rVV10": -0.05}}, {"quantity": "largest rise", "definition": "Each method's own largest rise from one state to a later one, between the reactants and the products, among the states that it calculated. In r²SCAN+rVV10 it's from the path's start to the saddle.", "eV": {"r²SCAN+rVV10": 0.1, "CCSD(T) on a cluster": 0.19, "HSE06-D3(BJ)": 0.14, "rev-vdW-DF2": 0.08, "RPBE": 0.5, "ωB97M-V": 0.19}, "agreement": "The slab's 4 methods with dispersion span 0.11 eV.", "zero_point_term_to_add_eV": {"r²SCAN+rVV10": 0.0}}, {"quantity": "adsorption energy", "definition": "The energy of the path's start less that of the reactants apart. It's negative where the gas binds, before it reacts. Only places near the reacting sites were searched.", "eV": {"r²SCAN+rVV10": -0.18, "CCSD(T) on a cluster": -0.21, "HSE06-D3(BJ)": -0.19, "rev-vdW-DF2": -0.17, "RPBE": 0.15, "ωB97M-V": -0.21}, "agreement": "The slab's 4 methods with dispersion agree on the sign, and span 0.04 eV, or 22% of r²SCAN+rVV10's value. RPBE, without dispersion, has the opposite sign to r²SCAN+rVV10.", "zero_point_term_to_add_eV": {"r²SCAN+rVV10": 0.03}}, {"quantity": "reaction energy", "definition": "The energy of the path's end less that of the reactants apart. It's negative where the step releases energy. The product is the minimum in which this path ends, and may not be the lowest.", "eV": {"r²SCAN+rVV10": -1.14, "CCSD(T) on a cluster": -1.16, "HSE06-D3(BJ)": -1.19, "rev-vdW-DF2": -1.02, "RPBE": -0.25, "ωB97M-V": -1.19}, "agreement": "The slab's 4 methods with dispersion agree on the sign, and span 0.17 eV, or 15% of r²SCAN+rVV10's value. RPBE, without dispersion, has the same sign as r²SCAN+rVV10.", "zero_point_term_to_add_eV": {"r²SCAN+rVV10": 0.08}}], "rate_constants": {"about": "log₁₀ of rates in s⁻¹ over one saddle at one site, by harmonic transition-state theory. Each takes its method's energies, and r²SCAN+rVV10's quantum vibrations of the atoms that the zero-point terms cover, with those under 50 cm⁻¹ raised to that. The spread is that of the methods with dispersion. It isn't the whole error, since tunnelling, other paths, anharmonic motion and the other atoms' entropy are left out. None is given where a barrier is too low for the theory, or from a molecule that the method binds by under 3kT. They haven't been checked against measurements, and aren't rates of growth or etching.", "tables": [{"of": "From the gas over the saddle. It's for a free site and an ideal gas at 1 Torr, and holds while adsorbed molecules mostly desorb again. None is given where they would mostly fill the site.", "rates": [{"celsius": 700, "log10_per_second": {"r²SCAN+rVV10": 2.5, "CCSD(T) on a cluster": 2.1, "HSE06-D3(BJ)": 2.3, "rev-vdW-DF2": 2.5, "RPBE": -0.5, "ωB97M-V": 2.1}, "spread_in_decades": 0.4}, {"celsius": 900, "log10_per_second": {"r²SCAN+rVV10": 2.6, "CCSD(T) on a cluster": 2.3, "HSE06-D3(BJ)": 2.4, "rev-vdW-DF2": 2.6, "RPBE": 0.1, "ωB97M-V": 2.3}, "spread_in_decades": 0.3}, {"celsius": 1100, "log10_per_second": {"r²SCAN+rVV10": 2.7, "CCSD(T) on a cluster": 2.4, "HSE06-D3(BJ)": 2.5, "rev-vdW-DF2": 2.7, "RPBE": 0.5, "ωB97M-V": 2.4}, "spread_in_decades": 0.3}]}, {"of": "Backwards from the path's end over the saddle.", "rates": [{"celsius": 700, "log10_per_second": {"r²SCAN+rVV10": 8.1, "CCSD(T) on a cluster": 7.6, "HSE06-D3(BJ)": 7.6, "rev-vdW-DF2": 8.7, "RPBE": 9.7, "ωB97M-V": 7.5}, "spread_in_decades": 1.2}, {"celsius": 900, "log10_per_second": {"r²SCAN+rVV10": 9.0, "CCSD(T) on a cluster": 8.6, "HSE06-D3(BJ)": 8.7, "rev-vdW-DF2": 9.6, "RPBE": 10.4, "ωB97M-V": 8.5}, "spread_in_decades": 1.1}, {"celsius": 1100, "log10_per_second": {"r²SCAN+rVV10": 9.7, "CCSD(T) on a cluster": 9.4, "HSE06-D3(BJ)": 9.4, "rev-vdW-DF2": 10.1, "RPBE": 10.8, "ωB97M-V": 9.3}, "spread_in_decades": 0.8}]}]}, "notes": ["Where two minima follow each other on the path, the saddle between them wasn't located. They can differ in conformation or in bonding.", "In the potential, 10 of the 10 paths that were found reached the product with no saddle."], "states": {"about": "All of these are r²SCAN+rVV10's, unless a key names another method. An atom's number is its place in the cell, and a bonded neighbour is any atom within about 1.3 times the sum of the covalent radii, which at a saddle can be a mere contact. Energies count from the surface before the step, with any arriving gas far away. An imaginary wavenumber is from DFT's curvature along a direction that the optimiser's model gave, so its size is a lower limit. Stiff vibrations are the harmonic ones above 1300 cm⁻¹, of the atoms around the reacting bonds alone. Atoms' moments are Hirshfeld's. A slab's gap and edges are those of the whole thin slab at its k-points, surface states and underside included, so they aren't the material's own. Those points omit Γ, so they can overstate even the slab's gap, and serve only to compare states. Where a molecule has no bound empty level, its LUMO is a state of its box. The dipole is the whole cell's, and is positive where its positive end is on top.", "in_order": [{"state": "the surface before the step", "is": "a minimum", "stiff_vibrations_per_cm": [3022], "bonded_neighbours_Å": {"C6": "C22 1.51, C26 1.51, C7 1.59"}, "bader_charges_e": {"C6": -0.09}, "moments_muB": {"cell": 1.0, "C6": 0.65}, "gap_eV": {"r²SCAN+rVV10": 2.67, "HSE06-D3(BJ)": 3.39}, "band_edges_from_the_vacuum_eV": {"r²SCAN+rVV10": {"highest_filled": -4.39, "lowest_empty": -1.72}, "HSE06-D3(BJ)": {"highest_filled": -4.82, "lowest_empty": -1.44}}, "dipole_e_Å": 0.03}, {"state": "the arriving gas", "is": "a molecule of C₂H₄", "stiff_vibrations_per_cm": [1384, 1472, 1683, 3119, 3139, 3196, 3226], "bonded_neighbours_Å": {"C144": "H146 1.08, H147 1.08, C145 1.32"}, "bader_charges_e": {"C144": -0.03}, "homo_lumo_gap_eV": {"r²SCAN+rVV10": 6.24, "HSE06-D3(BJ)": 7.1}}, {"state": "the path's start", "is": "a minimum", "energy_eV": -0.18, "lengths_Å": {"C144–C6": 3.15}, "stiff_vibrations_per_cm": [1380, 1469, 1672, 3030, 3119, 3134, 3190, 3219], "bonded_neighbours_Å": {"C6": "C26 1.51, C22 1.51, C7 1.59", "C144": "H147 1.08, H146 1.08, C145 1.33"}, "bader_charges_e": {"C6": -0.08, "C144": -0.03, "sum over the atoms from the gas": -0.01}, "moments_muB": {"cell": 1.0, "C6": 0.62}, "gap_eV": {"r²SCAN+rVV10": 2.51, "HSE06-D3(BJ)": 3.26}, "dipole_e_Å": -0.01}, {"state": "intermediate 1", "is": "a minimum", "energy_eV": -0.18, "lengths_Å": {"C144–C6": 3.14}}, {"state": "the saddle", "is": "a saddle", "energy_eV": -0.09, "lengths_Å": {"C144–C6": 2.39}, "imaginary_wavenumber_per_cm": 192, "stiff_vibrations_per_cm": [1311, 1461, 1574, 3032, 3122, 3142, 3198, 3231], "bonded_neighbours_Å": {"C6": "C22 1.52, C26 1.52, C7 1.59", "C144": "H146 1.08, H147 1.08, C145 1.35"}, "bader_charges_e": {"C6": -0.06, "C144": -0.03, "sum over the atoms from the gas": -0.04}, "moments_muB": {"cell": 1.0, "C6": 0.49, "C145": 0.28}, "gap_eV": {"r²SCAN+rVV10": 2.12, "HSE06-D3(BJ)": 2.71}, "dipole_e_Å": -0.06}, {"state": "the path's end", "is": "a minimum", "energy_eV": -1.14, "lengths_Å": {"C144–C6": 1.57}, "stiff_vibrations_per_cm": [1305, 1457, 1494, 3032, 3037, 3073, 3125, 3222], "bonded_neighbours_Å": {"C6": "C22 1.56, C26 1.56, C144 1.57, C7 1.63", "C144": "H146 1.09, H147 1.09, C145 1.48, C6 1.57"}, "bader_charges_e": {"C6": 0.01, "C144": 0.07, "sum over the atoms from the gas": -0.03}, "moments_muB": {"cell": 1.0, "C145": 0.71}, "gap_eV": {"r²SCAN+rVV10": 2.93, "HSE06-D3(BJ)": 3.59}, "dipole_e_Å": 0.04}]}, "structures": {"about": "Positions in Å of the reacting groups and the atoms that hold them, with the vacuum along +z. The slab is periodic in its plane, so two bonded atoms may be printed a cell apart. The minima and saddles are r²SCAN+rVV10's.", "the path's start": "C6 4.25 3.77 12.10; C7 5.83 3.77 12.18; C22 3.85 2.50 11.39; C26 3.85 5.04 11.39; C144 3.87 4.11 15.22; C145 4.85 4.83 15.74; H146 3.94 3.03 15.15; H147 2.96 4.56 14.84; H148 5.76 4.38 16.11; H149 4.79 5.91 15.80", "the saddle": "C6 4.25 3.77 12.13; C7 5.84 3.77 12.18; C22 3.85 2.50 11.40; C26 3.85 5.04 11.40; C144 3.53 3.75 14.40; C145 4.61 3.70 15.21; H146 2.96 2.86 14.17; H147 3.03 4.69 14.21; H148 5.05 2.76 15.50; H149 5.12 4.60 15.53", "the path's end": "C6 4.23 3.77 12.23; C7 5.86 3.77 12.17; C22 3.87 2.50 11.40; C26 3.87 5.04 11.40; C144 3.64 3.77 13.68; C145 4.61 3.73 14.80; H146 2.97 2.91 13.77; H147 3.01 4.65 13.80; H148 5.01 2.79 15.16; H149 5.04 4.64 15.19"}, "run_times": ["relaxations with the learned potential PET-MAD and D3(BJ) (143 atoms): 47 s on 8 vCPUs (AMD EPYC).", "search for the step's paths with the learned potential PET-MAD and D3(BJ) (149 atoms): 1,296 s on 16 vCPUs (AMD EPYC).", "r²SCAN+rVV10 relaxation in our DFT code, with the learned potential PET-MAD choosing the steps (143 atoms): 267 s on 16 vCPUs (Intel Xeon).", "r²SCAN+rVV10 single point in our DFT code, with a search for lower electronic states, 5 runs (143 to 149 atoms): 141 to 354 s each on 16 vCPUs (AMD EPYC, Intel Xeon, Intel Xeon Platinum 8375C).", "r²SCAN+rVV10 relaxation of a molecule in our DFT code, with the learned potential PET-MAD choosing the steps (6 atoms): 15 s on 8 vCPUs (AMD EPYC).", "r²SCAN+rVV10 single point of a molecule in our DFT code, with a search for lower electronic states (6 atoms): 28 s on 8 vCPUs (AMD EPYC).", "r²SCAN+rVV10 search for saddles and their ends in our DFT code, with the learned potential PET-MAD choosing the steps (149 atoms): 2,708 s on 16 vCPUs (Intel Xeon).", "rev-vdW-DF2 single point of a molecule in our DFT code, with a search for lower electronic states (6 atoms): 9 s on 8 vCPUs (AMD EPYC).", "RPBE single point of a molecule in our DFT code, with a search for lower electronic states (6 atoms): 5 s on 8 vCPUs (AMD EPYC).", "HSE06-D3(BJ) single point of a molecule in our DFT code, with a search for lower electronic states (6 atoms): 13 s on 8 vCPUs (AMD EPYC).", "ωB97M-V single point of a molecule in our DFT code, with a search for lower electronic states (6 atoms): 30 s on 8 vCPUs (AMD EPYC).", "rev-vdW-DF2 single point in our DFT code, with a search for lower electronic states (143 atoms): 57 s on 16 vCPUs (AMD EPYC).", "RPBE single point in our DFT code, with a search for lower electronic states (143 atoms): 141 s on 16 vCPUs (Intel Xeon).", "HSE06-D3(BJ) single point in our DFT code, with a search for lower electronic states (143 atoms): 19 s on one H100.", "ωB97M-V single point in our DFT code, with a search for lower electronic states (143 atoms): 41 s on one H100.", "rev-vdW-DF2 single points on 3 structures in our DFT code, with a search for lower electronic states (149 atoms): 224 s on 16 vCPUs (AMD EPYC).", "RPBE single points on 3 structures in our DFT code, with a search for lower electronic states (149 atoms): 435 s on 16 vCPUs (Intel Xeon).", "HSE06-D3(BJ) single points on 3 structures in our DFT code, with a search for lower electronic states (149 atoms): 58 s on one H100.", "ωB97M-V single points on 3 structures in our DFT code, with a search for lower electronic states (149 atoms): 120 s on one H100.", "r²SCAN+rVV10 force constants by finite differences in our DFT code, 4 runs (143 to 149 atoms): 610 to 2,165 s each on 16 vCPUs (AMD EPYC, Intel Xeon).", "r²SCAN+rVV10 force constants by finite differences in our DFT code (6 atoms): 66 s on 8 vCPUs (AMD EPYC).", "single points of a molecule or a capped cluster in HSE06-D3(BJ), ωB97M-V, r²SCAN+rVV10, in a triple-zeta basis, in our DFT code, 5 runs (6 to 19 atoms): 3 to 20 s each on 8 vCPUs (AMD EPYC, AMD EPYC 9755, Intel Xeon).", "CCSD(T) of a molecule or a capped cluster in a triple-zeta basis, with MP2 in a quadruple-zeta one, in our DFT code, 5 runs (6 to 19 atoms): 5 to 1,131 s each on 8 vCPUs (AMD EPYC, AMD EPYC 9755, Intel Xeon)."]}